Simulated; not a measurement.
{"formula": "Al2O3", "space_group": "R-3c", "property": "point defect", "of": {"defect": "interstitial O"}, "method": {"name": "DD-RSH-CAM supercell at one k-point, with the atoms relaxed from where r²SCAN left them after a search in PBEsol, and corrected for its size, with r²SCAN's changes of energy in a larger supercell of 190 atoms", "program": "VASP 6.6.1, with our DFT code for the band gap and the permittivities, and pydefect 0.10.1 for the correction", "known_error": "This sort of defect wasn't checked systematically, but donors' levels deeper than 0.1 eV were 0.4 eV from measured ones on average, and anion vacancies' 0.2 eV; those tests had no larger supercell and no relaxation in the hybrid."}, "notes": ["Charges from +2 to −2 were calculated, in a supercell of 80 atoms whose images lie 9.5 Å apart. There, at one mean-value k-point, away from Γ, VASP relaxed 18 defect structures with PBEsol, and then, with r²SCAN, the best at each charge that the defect held. A relaxation stops, often at its first step in the second functional, once it is predicted to gain under 4 meV more in the first or 8 meV in the second, and that gain is counted. One that runs out of steps may have up to 50 meV left. The size correction (after Kumagai and Oba) uses a static permittivity of 9.3 to 11.3 by axis.", "Each charge's spin was chosen in PBEsol, at a k-point that splits degenerate levels, so a higher one may be the true one. Only the nearest neighbours are listed, so longer bonds may be left out.", "In our tests on nine oxides of Zn, Cd or main-group metals, DD-RSH-CAM's gap was always wider than the measured one, by 0.7 eV on average. So this gap may be too wide, and levels may lie nearer one edge or both than is given.", "The remaining notes are on the crystal's structure and ground state.", "The gap in r²SCAN is typically 20 to 30% too narrow, by our tests."], "caution": "Some of these results are doubtful; see the notes after them.", "structure": {"cell": {"a": 4.759, "c": 12.995}, "sites": [["Al", "12c", 0, 0, 0.1481], ["O", "18e", 0.3064, 0, 0.25]], "relaxed_in": "r²SCAN", "starting_structure": "a measured one from the Crystallography Open Database"}, "values": {"host_band_gap_eV": 10.05, "stable_charges": null, "transition_levels": [{"charges": "+2/+1", "above_valence_band_eV": null, "below_conduction_band_eV": null}, {"charges": "+1/0", "above_valence_band_eV": 2.44, "below_conduction_band_eV": 7.62}, {"charges": "0/-2", "above_valence_band_eV": 5.68, "below_conduction_band_eV": 4.37}]}, "ground_state": {"method": "r²SCAN", "program": "our DFT code", "energy_above_hull_meV_per_atom": 0, "magnetic_order": "none"}, "notes_on_the_results": {"notes": ["VASP then relaxed the perfect cell and five of the defect's structures in DD-RSH-CAM, on the same lattice. The perfect cell's atoms hardly moved. The valence-band top is the perfect cell's highest level, moved by r²SCAN's step from its k-point to the true top. The gap of 10.05 eV is DD-RSH-CAM's by our DFT code on r²SCAN's structure, less the 0.01 eV by which relaxing narrowed it at the cell's k-point. DD-RSH-CAM's share of exact exchange falls from 100% at short range to 33% at long range, which is the inverse of the crystal's electronic permittivity, and is half way between at 0.3 Å.", "The study in r²SCAN has these doubts. At a charge of +2, but for the move of the valence-band top to HSE06's, holes are bound hardly more deeply than in the perfect crystal, if at all, and may lie on the host. So that charge isn't counted. Whether a charge more positive than +1 is stable isn't known, since that turns on an energy that this method can't give. The hybrid started only from its structures, so a level beside a charge of +2 isn't settled here either.", "With r²SCAN, VASP also relaxed the states that are stable or nearly so in a larger supercell, of 190 atoms whose images lie 12.7 Å apart, and corrected them likewise. That changed their energies by −0.04 eV at +2, −0.03 eV at +1, −0.03 eV at 0, +0.01 eV at −1 and −0.02 eV at −2. DD-RSH-CAM wasn't run in that cell, and its energies at those charges are given the same changes.", "As the Fermi level rises through the gap, the defect's charge seems to go from +2 to +1, then 0, then −2. (+2/+1) isn't settled, and came out 1.51 eV above the valence-band top and 8.54 eV below the conduction-band bottom. (+1/0) lies 2.44 eV above the valence-band top and 7.62 eV below the conduction-band bottom. (0/−2) lies 5.68 eV above the valence-band top and 4.37 eV below the conduction-band bottom. It takes more than one electron at once (negative U), and there the charge −1 lies 0.44 eV higher.", "Counting from the valence-band top, the study from r²SCAN's energies, in HSE06's gap of 8.1 eV, has (+2/+1) at 0.07 eV; (+1/0) at 1.24 eV; (0/−2) at 4.32 eV. That puts (+2/+1) 8.03 eV, (+1/0) 6.85 eV and (0/−2) 3.78 eV below HSE06's conduction-band bottom. Not all of that study's levels are settled.", "At a charge of −2, it has 4 Al at 1.85 to 1.99 Å and 3 O at 2.14 to 2.25 Å, and one O atom has moved 1.1 Å away from it. At a charge of 0, it has 1 O at 1.41 Å, and one O atom has moved 0.7 Å away from it. At a charge of +1, with one unpaired electron and 87% of the atoms' spin on two O, it has 1 O at 1.29 Å. At a charge of +2, it has 2 O at 1.40 Å.", "The defect's own relaxation in DD-RSH-CAM gained 1.59 eV at +2, 0.31 eV at +1, 0.10 eV at 0, 0.02 eV at −1 and 0.04 eV at −2.", "The following capture's numbers are only for information, and aren't settled, since one of its two states isn't counted as stable. At a charge of −2 the defect can capture a hole from the valence-band top, which frees 5.24 eV. The atoms then move, by 3.2 amu^½ Å in mass-weighted distance, and give 2.78 eV to phonons, so the emission peaks at 2.47 eV. Of that relaxation, 0.38 eV is the correction for the cell's size, mostly for the ions' polarisation beyond it. The motion and its forces are only those within the cell. By the forces that set off that motion, the phonons' mean energy is 66 meV, and so the Huang–Rhys factor is 42. That makes the band 1.00 eV wide at half its height in the cold, and 1.09 eV at 300 K. The two states' parabolas cross 0.55 eV up, which is the classical barrier to capture without light. Any error in DD-RSH-CAM's gap passes into these energies. This capture is at the level (−1/−2), 5.24 eV above the valence-band top and 4.81 eV below the conduction-band bottom. That isn't among the levels above, since the state at a charge of −1 misses being stable by 0.44 eV where it comes nearest. In that state, with one unpaired electron and 87% of the atoms' spin on two O, it has 2 O at 1.83 to 2.16 Å and 3 Al at 1.84 to 1.99 Å, and one O atom has moved 0.9 Å away from it."]}, "run_times": {"this_property": ["Our DFT code, r²SCAN DFPT permittivity and Born charges with their ground state (10 atoms, 100 k-points, 100-point k-mesh for the density and further k-points of its own for the field's response): 6 s on 4 vCPUs (AMD EPYC 9R45).", "Our DFT code, RPA@r²SCAN dielectric matrix at one q-point with its ground state (10 atoms, 9 k-points, 763 empty bands, 150 eV screening cutoff): 12 s on 4 vCPUs (Intel Xeon).", "Our DFT code, DD-RSH-CAM single point (10 atoms, 4×4×4 k-mesh): 7 s on 16 vCPUs (AMD EPYC).", "Our DFT code, DD-RSH-CAM's screened stand-in single point with band energies (10 atoms, 4×4×4 k-mesh, bands at 1 k-point): 6 s on 16 vCPUs (AMD EPYC).", "Our DFT code, r²SCAN single point (10 atoms, 100 k-points): 6 s on 4 vCPUs (Intel Xeon).", "Our DFT code, HSE06 single point with band energies (10 atoms, 4×4×4 k-mesh, bands at 1 k-point): 9 s on 16 vCPUs (AMD EPYC).", "Our DFT code, r²SCAN single point with band energies (10 atoms, 6×6×6 k-mesh, bands at 4 k-points): 5 s on 4 vCPUs (Intel Xeon).", "Our DFT code, r²SCAN DFPT Γ-point phonons, permittivity and Born charges with their ground state (10 atoms, 100 k-points, 100-point k-mesh for the density and further k-points of its own for the field's response): 9 s on 16 vCPUs (AMD EPYC).", "pydefect, finite-size charge corrections, 26 runs: 2 to 3 s each on 4 vCPUs, summing to 56 s.", "Its runs, timed or not, include those on the perfect crystal, and the semilocal search for the defect's structures."]}}